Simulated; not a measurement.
{"formula": "La3Mg7In2", "space_group": "R-3m", "property": "plasma frequency and Fermi velocity", "method": {"name": "r²SCAN", "program": "The DFT code and BoltzTraP2 26.3.1", "known_error": "In our tests on 28 metals, its plasma frequencies missed the measured ones by 13% in the median and were mostly too high, most of all in the magnets Fe and FeSn, at 1.7 and 2.6 times the measured."}, "notes": ["BoltzTraP2 interpolated the bands from 512 irreducible k-points. The sums over the Fermi surface are at 300 K, without spin–orbit coupling. The plasma frequency is Drude's, unscreened. All electrons are taken to have one mean free path λ, which isn't calculated. Correlations that make electrons heavier are left out."], "values": {"plasma_frequency_eV": 2.99, "rms_fermi_velocity_1e5_m_per_s": 3.42, "resistivity_times_mean_free_path_1e-16_ohm_m2": 20.2, "lowest_plasma_frequency_eV": 2.93, "highest_plasma_frequency_eV": 3.12, "resistivity_times_mean_free_path_along_best_axis_1e-16_ohm_m2": 18.7, "resistivity_times_mean_free_path_along_worst_axis_1e-16_ohm_m2": 21.0}, "structure": {"cell": {"a": 6.183, "c": 29.538}, "sites": [["La", "3a", 0, 0, 0], ["La", "6c", 0, 0, 0.1448], ["Mg", "3b", 0, 0, 0.5], ["Mg", "18h", 0.1651, 0.8349, 0.2522], ["In", "6c", 0, 0, 0.3343]], "relaxed_in": "r²SCAN", "starting_structure": "a calculated one from the Alexandria database"}, "ground_state": {"method": "r²SCAN", "program": "dft", "energy_above_hull_meV_per_atom": 100, "magnetic_order": "none"}, "notes_on_the_results": {"notes": ["The plasma frequency is 2.93 eV in the ab plane and 3.12 along c, with a root mean square of 2.99. On their own k-mesh, these sums have 0.80 states per eV and atom at the Fermi level.", "The resistivity times λ is 21.0 × 10⁻¹⁶ Ω m² in the ab plane and 18.7 along c, with a harmonic mean of 20.2."]}, "run_times": {"this_property": ["r²SCAN single point with band energies, 7 runs (12 atoms, 196 k-points): from 8 s (bands at 35 k-points) to 25 s (bands at 512 k-points) on 16 vCPUs, summing to 2.0 min.", "BoltzTraP2, band interpolation and Boltzmann transport, 4 runs (12 atoms): from 3 s (7 bands, 35 irreducible k-points) to 4 s (8 bands, 512 irreducible k-points) on 4 vCPUs (AMD EPYC), summing to 13 s.", "Together these used 33 vCPU-minutes."]}}